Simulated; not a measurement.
{"formula": "Bi4SnSe7", "space_group": "P-3m1", "property": "spin–orbit splittings at the band edges", "method": {"name": "r²SCAN with spin–orbit coupling", "program": "dft", "known_error": "In our tests on 11 semiconductors with no atom heavier than tellurium, r²SCAN's split-off energies were typically 5% under the measured ones (in Carrier and Wei, arXiv:cond-mat/0403409), while its gaps are usually too narrow, and its spin splittings have had only one test against measurement (Sakano et al., arXiv:1205.3005)."}, "notes": ["The bands, and so the gap, were made self-consistent with spin–orbit coupling, with no atom moved.", "The remaining notes are on the crystal's structure and ground state.", "Without spin–orbit coupling, the gap in r²SCAN+rVV10 of a compound of Pb, Bi or Po can be far wider than the real one, as it is in PbTe and Bi₂Te₃.", "With spin–orbit coupling a gap in r²SCAN+rVV10 is usually too narrow, so it needn't be nearer the real one than the gap without."], "values": {"r²SCAN_gap_without_the_coupling_eV": 0.59, "r²SCAN_gap_with_the_coupling_eV": 0.0}, "structure": {"cell": {"a": 4.157, "c": 23.003}, "sites": [["Bi", "2d", "1/3", "2/3", 0.1612], ["Bi", "2d", "1/3", "2/3", 0.4162], ["Sn", "1a", 0, 0, 0], ["Se", "1b", 0, 0, 0.5], ["Se", "2c", 0, 0, 0.2281], ["Se", "2d", "1/3", "2/3", 0.6511], ["Se", "2d", "1/3", "2/3", 0.9236]], "relaxed_in": "r²SCAN+rVV10", "starting_structure": "a calculated one from the Alexandria database"}, "ground_state": {"method": "r²SCAN+rVV10", "program": "dft", "energy_above_hull_meV_per_atom": 6, "magnetic_order": "none"}, "notes_on_the_results": {"notes": ["With the coupling any gap is under 0.05 eV in this functional, so there are no band edges to tell of.", "HSE06 with the coupling keeps a gap, of 0.12 eV."]}, "run_times": {"this_property": ["r²SCAN single point, 2 runs (12 atoms): 9 s (36 k-points) and 15 s (144 k-points) on 4 vCPUs (AMD EPYC).", "r²SCAN single point with band energies (12 atoms, 144 k-points, bands at 72 k-points): 14 s on 16 vCPUs (AMD EPYC).", "r²SCAN single point with band energies (12 atoms, 144 k-points, bands at 8 k-points): 16 s on 4 vCPUs (AMD EPYC).", "r²SCAN+SOC single point with band energies (12 atoms, 98 k-points, with a search for the band edges over many further k-points): 30 s on 16 vCPUs (AMD EPYC).", "Together these used 14 vCPU-minutes."]}}